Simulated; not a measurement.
{"formula": "MoPd6Ag", "space_group": "P4/mmm", "property": "optical response and colour of a metal", "method": {"name": "r²SCAN", "program": "dft", "known_error": "In our tests on 21 metals, its reflectance near 633 nm missed the measured one by 4 percentage points in the median, but by 19 to 28 in copper, TiN and AuAl₂, and in an earlier test by 38 in VN."}, "notes": ["The spectrum is that of independent particles, without local fields or spin–orbit coupling. The free electrons' damping isn't calculated, but taken as 0.1 eV. The transitions between bands are smeared by 0.1 eV, and their lifetimes, which would smooth peaks and dips, are left out.", "A reflectance is a flat surface's at normal incidence, and the colour is that of its mirror reflection in daylight. They and ε are means over polarisations. The film is free-standing and has that mean ε, and the sunlight is AM1.5G. The sphere is far smaller than the wavelength, and a value for a range is a mean over photon energy.", "The lowest plasmon is taken as the first energy at which ε₁ rises through zero with an ε₂ under 2, or under 5 if that zero is sharp. The strongest peak of energy loss can lie far higher. Over 8 eV ε₁ often grazes zero, so the plasmon can be many eV wide, and another zero could have counted. Its energy hasn't been tested against measurement."], "structure": {"cell": {"a": 3.932, "c": 7.836}, "sites": [["Mo", "1a", 0, 0, 0], ["Pd", "1c", 0.5, 0.5, 0], ["Pd", "1d", 0.5, 0.5, 0.5], ["Pd", "4i", 0, 0.5, 0.2379], ["Ag", "1b", 0, 0, 0.5]], "relaxed_in": "r²SCAN", "starting_structure": "a calculated one from the Alexandria database"}, "values": {"unscreened_plasma_energy_of_free_electrons_eV": 3.25, "least_unscreened_plasma_energy_over_polarisations_eV": 1.85, "polarisation_of_plasmon_and_onset": "across c", "lowest_plasmon_eV": 8.09, "interband_onset_eV": null, "reflectance_percent": {"450 nm": 67, "550 nm": 68, "633 nm": 70, "650 nm": 70}, "permittivity_at_633_nm": {"ε1": -13, "ε2": 40}, "interband_ε2": {"0.5 eV": 67, "0.75 eV": 61, "1 eV": 60, "1.25 eV": 54, "1.5 eV": 64, "2 eV": 38, "3 eV": 17, "5 eV": 5.6}, "plasmonic_quality_−ε1/ε2_at_633_nm": 0.33, "colour_CIELAB": {"L*": 86, "a*": 1, "b*": 1, "C*": 1}, "sunlight_absorbed_by_an_opaque_piece_percent": 32, "daylight_through_a_10_nm_film_percent": 12, "width_of_hyperbolic_range_eV": 0.0, "absorption_of_a_small_sphere_in_water_um2_per_um3": {"400 to 700 nm": 9.2, "700 to 1350 nm": 2.3}, "mean_interband_ε2_from_800_to_2500_nm": 60}, "ground_state": {"method": "r²SCAN", "program": "dft", "energy_above_hull_meV_per_atom": 8, "magnetic_order": "none"}, "notes_on_the_results": {"notes": ["The free electrons' plasma energy is 3.25 eV (3.8 across c and 1.9 along c). The plasmon is given for light polarised across c, where the crystal conducts best. That polarisation's ε₁ first rises through zero at 0.40 eV, but with an ε₂ of 104 that is too damped to count as a plasmon. The lowest zero that is sharp, or has little loss, is the plasmon at 8.09 eV.", "Up to 8 eV, the mean ε₂ of the transitions between bands has a local peak of 65 at 1.4 eV. For light polarised across c, the ε₂ of the transitions between bands is already over 1 at 0.3 eV, the lowest energy that is looked at, so no onset is given. A clear window, in which it stays under 1 just above the plasmon, is looked for only where the plasmon lies under 5 eV.", "The absorption of a small sphere of it in water has no strong, clear peak between 0.5 and 5 eV, but rises to 92 μm² per μm³ by 5 eV. The sphere's plasmon needs ε₁ near −3.5 and a small ε₂.", "From 1.44 eV to 1.62 eV, ε₁ is negative for one polarisation and positive for another, and that is the widest of several such stretches. But to count as hyperbolic it has to be larger in size than ε₂ in both, and no such range is 0.05 eV wide. Within that stretch it comes nearest at 1.54 eV, where ε is −8.2 + 56i across c and 11 + 74i along c."]}, "run_times": {"this_property": ["r²SCAN single point with independent-particle optics (8 atoms, 486 k-points, 144 bands, k·p interpolation between the k-points): 97 s on 4 vCPUs (AMD EPYC)."]}}